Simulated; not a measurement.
{"formula": "C7H13ClN2O", "space_group": "P-1", "property": "refractive index and optical absorption", "method": {"name": "r²SCAN+rVV10 by independent particles, moved to HSE06's gap, without excitons, local fields, phonons or spin–orbit coupling", "program": "dft", "known_error": "In our tests on three crystals of molecules or rare-gas atoms the refractive index was 6 to 9% too high, partly because their relaxed cells are denser than the measured ones."}, "notes": ["Local fields, which are strong in a molecule or a molecular ion, would lower the index most along its bonds, and can halve the birefringence, though they hardly changed a carbonate's.", "The onsets rest on HSE06's gap, which is too narrow in such crystals, and leave out excitons, which lower a real edge and so take back much of that error, or reverse it. In our two tests, that gap lay 0.3 and 0.4 eV above the measured edge of absorption.", "Coordinates of k are in the reciprocal axes of the conventional cell.", "The remaining notes are on the crystal's structure and ground state.", "In a crystal of molecules, the gap in r²SCAN+rVV10 was typically 35 to 45% narrower than by G₀W₀ in our tests."], "structure": {"cell": {"a": 6.61, "b": 6.881, "c": 9.798, "alpha": 89.18, "beta": 87.59, "gamma": 73.1}, "sites": [["C", "2i", 0.0409, 0.142, 0.3334], ["C", "2i", 0.1126, 0.2414, 0.0942], ["C", "2i", 0.0871, 0.748, 0.9354], ["C", "2i", 0.1518, 0.7171, 0.0748], ["C", "2i", 0.1928, 0.2065, 0.2349], ["C", "2i", 0.2478, 0.767, 0.8274], ["C", "2i", 0.3322, 0.7513, 0.5793], ["H", "2i", 0.0436, -0.0156, 0.3177], ["H", "2i", 0.0746, 0.1641, 0.4391], ["H", "2i", 0.0364, 0.6978, 0.1529], ["H", "2i", 0.1795, 0.5764, 0.6864], ["H", "2i", 0.2217, 0.2611, 0.0126], ["H", "2i", 0.2225, 0.3455, 0.2719], ["H", "2i", 0.2768, 0.7141, 0.4827], ["H", "2i", 0.2703, 0.9186, 0.8254], ["H", "2i", 0.3454, 0.0886, 0.2338], ["H", "2i", 0.3407, 0.9069, 0.5784], ["H", "2i", 0.4002, 0.6554, 0.8438], ["H", "2i", 0.4861, 0.6456, 0.5992], ["H", "2i", 0.4998, 0.7034, 0.2652], ["O", "2i", 0.3614, 0.6829, 0.247], ["N", "2i", 0.1797, 0.729, 0.6897], ["N", "2i", 0.3383, 0.7161, 0.1069], ["Cl", "2i", 0.2289, 0.2781, 0.6539]], "relaxed_in": "r²SCAN+rVV10", "starting_structure": "a measured one from the Crystallography Open Database"}, "values": {"refractive_index_at_long_wavelengths": 1.7, "electronic_permittivity": 2.89, "refractive_index_at_589_nm": 1.74, "refractive_index_at_589_nm_by_polarisation": {"at 26° from b": 1.59, "at 39° from c": 1.63, "at 34° from a": 1.98}, "birefringence_at_long_wavelengths": 0.326, "birefringence_at_589_nm": 0.393, "abbe_number": 22, "onset_of_direct_absorption_at_1_per_μm_eV": 4.37, "onset_above_band_gap_eV": 0.17, "onset_of_direct_absorption_at_10_per_μm_eV": 4.37, "direct_absorption_at_589_nm_per_μm": 0, "efficiency_of_an_ideal_solar_cell_0.5_μm_thick_by_direct_absorption_percent": 0.0}, "ground_state": {"method": "r²SCAN+rVV10", "program": "dft", "energy_above_hull_meV_per_atom": 234, "magnetic_order": "none"}, "notes_on_the_results": {"notes": ["Every transition is moved up by 0.96 eV, which makes the least direct gap 4.37 eV, as in HSE06. The band gap in HSE06 is 4.20 eV, and without phonons nothing is absorbed between the two.", "The transition across r²SCAN+rVV10's least direct gap, at a point near k = (0.53, 0.17, −0.35), is allowed: its Kane energy 2|p|²/m is 1.43 eV, as a mean over polarisations.", "Some polarisation reaches 1 per μm at 4.37 eV, and each has done so by 5.37 eV. But they don't all reach it at once until 5.91 eV.", "Up to 11 eV, the mean ε₂, smoothed by 0.1 eV, has peaks of 3.6 at 4.8 eV and 2.2 at 5.2 eV.", "The remaining notes are on the crystal's structure and ground state.", "Its volume ends 7% smaller than in the measured structure from which it began. The calculation leaves out thermal and zero-point expansion."]}, "run_times": {"this_property": ["HSE06 single point with band energies (48 atoms, 12 k-points, bands at 7 k-points): 20 s on 16 vCPUs (AMD EPYC).", "r²SCAN+rVV10 single point with independent-particle optics (48 atoms, 48 k-points, 24-point k-mesh for the optics, 173 bands, k·p interpolation between the k-points): 26 s on 16 vCPUs (AMD EPYC).", "r²SCAN+rVV10 single point with independent-particle optics (48 atoms, 48 k-points, 1 k-point for the optics, 66 empty bands): 17 s on 16 vCPUs (AMD EPYC).", "Together these used 17 vCPU-minutes."]}}